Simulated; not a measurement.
{"formula": "InPO4", "space_group": "I4_1/amd", "property": "band gap under pressure", "method": {"name": "r²SCAN, from cells of slightly less and more volume with the shape and atoms relaxed, at 0 K", "program": "dft", "known_error": "In our tests of r²SCAN on nine mostly stiff crystals without moments, the gap's dE/d ln V was on average 1.0 eV from the measured one and its dE/dP 7 meV per GPa, though a soft crystal's error per GPa can be many times that."}, "notes": ["The remaining notes are on the crystal's structure and ground state.", "The gap in r²SCAN is typically 20 to 30% too narrow, by our tests."], "structure": {"origin_choice": 2, "cell": {"a": 6.688, "c": 5.903}, "sites": [["In", "4a", 0, 0.75, 0.125], ["P", "4b", 0, 0.25, 0.375], ["O", "16h", 0, 0.072, 0.2087]], "relaxed_in": "r²SCAN", "starting_structure": "a calculated one from the Open Quantum Materials Database"}, "values": {"gap_slope_with_pressure_meV_per_GPa": 69.6, "gap_slope_with_log_volume_eV": -10.5, "least_direct_gap_slope_with_log_volume_eV": -10.5, "hydrostatic_bulk_modulus_GPa": 151}, "measured": ["Measured on InPO4 (Cmcm): bulk modulus 97 GPa (powder, synchrotron XRD in a diamond anvil cell)."], "ground_state": {"method": "r²SCAN", "program": "dft", "energy_above_hull_meV_per_atom": 38, "band_gap_eV": 3.98, "magnetic_order": "none"}, "notes_on_the_results": {"notes": ["With 2% less and more volume (steps of 0.02 in ln V), and the shape and atoms relaxed, the pressure changes by +3.25 and −2.79 GPa, which is a bulk modulus of 151 GPa. Each 1% of volume changes a by 0.47% and c by 0.06%.", "The r²SCAN gap changes by +216 meV when squeezed and by −205 meV when stretched, so dE/d ln V is −10.51 eV and dE/dP is 69.6 meV per GPa.", "The gap stays direct, so the least direct gap has nearly the same slope.", "The remaining notes are on the crystal's structure and ground state.", "The crystal lies 38 meV per atom above another structure of this formula, a measured one (COD 2310636) in space group Cmcm."]}, "run_times": {"this_property": ["r²SCAN relaxation in a fixed cell, 7 runs (12 atoms, 7×7×7 k-mesh): from 5 s (1 step) to 12 s (3 steps) on 16 vCPUs (Intel Xeon), summing to 61 s.", "r²SCAN single point with band energies, 3 runs (12 atoms, 4×4×4 k-mesh, bands at 38 k-points): 7 s each on 4 vCPUs (Intel Xeon), summing to 21 s.", "Together these used 18 vCPU-minutes."]}}